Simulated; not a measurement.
{"formula": "Cd0.5Mn0.5Se", "space_group": "F-43m", "property": "random alloy", "of": {"alloy": "Cd1-xMnxSe", "x": 0.5}, "method": {"name": "r²SCAN+rVV10 on a special quasirandom cell of 64 atoms, at 0 K and without the entropy of mixing; the gap is HSE06's without spin–orbit coupling, from that cell's highest filled level to its lowest empty one", "program": "The DFT code, and icet 4.0 for the arrangement", "known_error": "In our tests on eight chalcogenides of divalent manganese, HSE06 missed the measured gap by 0.3 eV on average, and was about 1 eV too narrow in the one oxide."}, "notes": ["The gap is that of one small arrangement, whose outermost levels may lie on a few atoms, so it can differ in a larger cell.", "The cell's spins were started in the antiferromagnetic order that was found for MnSe. No other start was tried, so a lower state may exist, and a real alloy's spins may be disordered. The mixing energy is taken from each end member's own lowest state, which for CdSe has no moments.", "Without a U, r²SCAN's gap in a compound with moments on an open d shell can be several times too narrow, or missing.", "r²SCAN+rVV10 can choose the wrong magnetic order for an end member, or give one to a crystal that really has none.", "The distances are means over each shared site's 4 nearest atoms.", "The formation energy is relative to hcp Cd, antiferromagnetic δ-Mn (lower in r²SCAN+rVV10 than its usual form) and trigonal Se."], "structure": {"cell": {"a": 5.96}, "sites": [[{"Cd": 0.5, "Mn": 0.5}, "4a", 0, 0, 0], ["Se", "4c", 0.25, 0.25, 0.25]], "relaxed_in": "r²SCAN+rVV10", "starting_structure": "one between the relaxed CdSe and MnSe, both begun in the structure of CdSe, which is a calculated one from the Materials Project"}, "values": {"band_gap_eV": 2.25, "mixing_energy_meV_per_atom": 7.0, "interaction_parameter_eV_per_shared_site": 0.056, "formation_energy_eV_per_atom": -0.81, "net_spin_moment_μB_per_atom": 0.0, "mean_sizes_of_spin_moments_in_atomic_spheres_μB": {"Mn": 4.26}, "density_g_per_cm3": 5.1, "volume_Å3_per_atom": 26.47, "volume_above_vegards_law_percent": 0.2, "mean_nearest_neighbour_distances_Å": {"Cd–Se": 2.64, "Mn–Se": 2.53}}, "ground_state": {"method": "r²SCAN+rVV10", "program": "dft", "energy_above_hull_meV_per_atom": 19}, "notes_on_the_results": {"notes": ["Among measured and predicted phases the hull is of CdSe (P6_3mc) and MnSe (P6_3/mmc), and lies 12 meV per atom below the end members in this structure, from which the mixing energy is taken.", "The structure is the supercell's average, in CdSe's symmetry, and the atoms lie up to 0.16 Å from its sites. A learned potential took the relaxation's first steps, and DFT finished it.", "Another structure of this formula, one from the Materials Project in space group P3m1, lies 5 meV per atom above the crystal, which counts as a tie, and has nearly the same volume."]}, "run_times": {"this_property": ["r²SCAN+rVV10 single point, 14 runs: from 4 s (2 atoms, 9×9×9 k-mesh) to 25 s (8 atoms, 256 k-points, spin-polarised) on 4 vCPUs, summing to 2.1 min.", "r²SCAN+rVV10 single point (64 atoms, 36 k-points, spin-polarised): 4.8 min on 16 vCPUs (AMD EPYC).", "r²SCAN+rVV10 relaxation, 3 runs: from 4 s (2 atoms, 7×7×7 k-mesh, spin-polarised, 4 steps) to 15 s (4 atoms, 96 k-points, spin-polarised, 5 steps) on 4 vCPUs, summing to 24 s.", "r²SCAN+rVV10 relaxation, 2 runs (spin-polarised, 4 steps): 9 s (8 atoms, 75 k-points) and 2.8 min (64 atoms, 8 k-points) on 16 vCPUs (AMD EPYC).", "r²SCAN+rVV10 single point with band energies, 2 runs (2 atoms, 6×6×6 k-mesh): 4 s (bands at 45 k-points) and 4 s (bands at 2 k-points) on 4 vCPUs (Intel Xeon).", "r²SCAN+rVV10 single point with band energies, 4 runs (spin-polarised): from 9 s (8 atoms, 256 k-points, bands at 20 k-points) to 16 min (64 atoms, 36 k-points, bands at 61 k-points) on 16 vCPUs (AMD EPYC), summing to 24 min.", "The learned potential PET-OMat, first guess at the structure, which DFT may not use (2 atoms): 15 s on 4 vCPUs (AMD EPYC).", "The learned potential PET-OMat, relaxations of the shaken end members, with the choice of their supercell (64 atoms): 29 s on 4 vCPUs (AMD EPYC).", "icet and the learned potential PET-OMat, search for a special quasirandom structure, and its relaxation to start DFT from (64 atoms): 26 s on 4 vCPUs (AMD EPYC).", "HSE06 single point with band energies (64 atoms, 2 k-points, bands at 1 k-point, spin-polarised): 3.0 min on 32 vCPUs (AMD EPYC).", "Together these used 10 vCPU-hours.", "Its runs, timed or not, include those on its pure end members."]}}